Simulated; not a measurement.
{"formula": "Sr2SnS3F2", "space_group": "Pnma", "property": "the gap and the moments in a hybrid functional", "method": {"name": "a hybrid functional, starting from the crystal as relaxed in r²SCAN", "program": "dft", "settings": {"hybrid": "r2SCANh"}, "run_in": "r²SCANh", "as_run": ["The DFT code calculated the crystal as relaxed in r²SCAN, with no atom moved, in r²SCANh, which has 10% exact exchange at every range, with the rest of exchange and correlation from r²SCAN."], "in_general": "Bands and any moments are made self-consistent in the hybrid from the ground state's magnetic order, with atoms held and without spin–orbit coupling. The less a crystal screens, the more exact exchange it needs. In our tests against 125 nonmagnetic solids' measured gaps, HSE06 was mostly nearer where PBE0 gave under 5 eV, which averaged 0.5 too wide. PBE0 was nearer above. Beyond 6.5 eV both fell short. The DFT code gives the levels and the moments, and our own scripts find the band edges among them."}, "notes": ["The DFT code calculated the crystal as relaxed in r²SCAN, with no atom moved, in r²SCANh, which has 10% exact exchange at every range, with the rest of exchange and correlation from r²SCAN."], "structure": {"cell": {"a": 5.967, "b": 18.898, "c": 5.975}, "sites": [["Sr", "8d", 0.2469, 0.073, -0.0024], ["Sn", "4c", 0.343, 0.25, 0.5727], ["S", "4c", 0.2511, 0.25, -0.0238], ["S", "8d", 0.2571, 0.6326, -0.0137], ["F", "8d", 0.0008, 0.4997, 0.2525]], "relaxed_in": "r²SCAN", "starting_structure": "a measured one from the Crystallography Open Database"}, "values": {"band_gap_by_r²SCANh_in_eV": 3.18}, "notes_on_the_results": {"notes": ["Band gap (r²SCANh): 3.18 eV, direct, at Γ. r²SCAN's own gap is 2.53 eV, and direct."]}, "run_times": {"this_calculation": ["r²SCANh single point with band energies (32 atoms, 18 k-points, bands at 6 k-points): 69 s on 32 vCPUs (AMD EPYC)."]}}